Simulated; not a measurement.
{"formula": "Ti6MnSn2", "space_group": "P-62m", "property": "electric field gradients and quadrupole couplings", "method": {"name": "r²SCAN", "program": "dft", "known_error": "In our tests on 74 crystals, none a known magnet or with a U, 83 quadrupole couplings lay typically 10% from the measured ones, but small ones can be far off, and in four salts with nearly degenerate d orbitals Fe's Mössbauer splittings were mostly 1.6 to 3 times too large."}, "notes": ["The gradients are for atoms at rest. Vzz is the tensor's principal value of largest size. A coupling is the size of eQVzz/h, for the isotope's tabulated quadrupole moment Q (Stone, IAEA, INDC(NDS)-0833, 2021). A site's number counts its element's sites in the structure's order.", "Spin–orbit coupling is left out, which can move the gradients at and beside Sn. In our tests it moved some heavy elements' by next to nothing, and Bi's in Bi₂Se₃ by over half.", "The remaining notes are on the crystal's structure and ground state.", "r²SCAN can give a metal moments that are too large, or that the real one lacks, and can choose the wrong order."], "caution": "Some of these results are doubtful; see the notes after them.", "values": {"sites": {"Ti1": {"Vzz_1e21_V_per_m2": 3.68, "asymmetry": 0.42, "isotope": "49Ti", "quadrupole_coupling_size_MHz": 22.0, "highest_NQR_line_MHz": 4.63}, "Ti2": {"Vzz_1e21_V_per_m2": -2.25, "asymmetry": 0.35, "isotope": "49Ti", "quadrupole_coupling_size_MHz": 13.4, "highest_NQR_line_MHz": 2.84}, "Mn": {"Vzz_1e21_V_per_m2": 7.82, "asymmetry": 0.03, "Vzz_axis": "along c", "isotope": "55Mn", "quadrupole_coupling_size_MHz": 62.4, "highest_NQR_line_MHz": 18.7}, "Sn": {"Vzz_1e21_V_per_m2": 19.1, "asymmetry": 0.02}}}, "structure": {"cell": {"a": 7.591, "c": 3.183}, "sites": [["Ti", "3f", 0.3704, 0, 0], ["Ti", "3g", 0.756, 0, 0.5], ["Mn", "1a", 0, 0, 0], ["Sn", "2d", "1/3", "2/3", 0.5]], "relaxed_in": "r²SCAN", "starting_structure": "a calculated one from the Open Quantum Materials Database"}, "ground_state": {"method": "r²SCAN", "program": "dft", "energy_above_hull_meV_per_atom": 51, "magnetic_order": "antiferromagnetic"}, "notes_on_the_results": {"notes": ["By Löwdin's projections, Mn's d orbitals hold 5.97 electrons, and dxy + dx²−y² − (dxz + dyz)/2 − dz² is +0.04, with z along the axis of Vzz. These counts move charge from anions to cations, so they compare only between sites with like neighbours, and to about 0.03 electron. A positive imbalance makes Vzz more positive, but uneven p orbitals, which aren't counted, often outweigh it.", "At Ti1, Ti2 and Sn, a coarser mesh of k-points may change the gradient by up to a quarter, or by 0.04 × 10²¹ V/m² where it is small.", "The gradients are those of the magnetic state, whose order, uneven filling of the orbitals or slight distortion can give a site a gradient or an asymmetry that the structure's symmetry forbids. Where it makes a site's atoms differ, the largest is given. Vzz runs from +3.00 to +3.68 at Ti1 and from −2.25 to −1.70 at Ti2. An NQR line leaves out the hyperfine field of that order, which would split it.", "The remaining notes are on the crystal's structure and ground state.", "In its magnetic order, a distortion strains the crystal by up to 0.5% and shifts atoms by up to 0.08 Å, which is averaged out in the structure that is given."]}, "run_times": {"this_property": ["r²SCAN single point with electric field gradients, 2 runs (18 atoms, spin-polarised): 84 s (300 k-points) and 2.7 min (600 k-points) on 16 vCPUs (AMD EPYC).", "r²SCAN single point (18 atoms, 300 k-points, spin-polarised): 1.7 min on 16 vCPUs (AMD EPYC).", "Together these used 93 vCPU-minutes."]}}